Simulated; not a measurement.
{"formula": "Pd3In", "space_group": "I4/mmm", "property": "plasma frequency and Fermi velocity", "method": {"name": "r²SCAN", "program": "The DFT code and BoltzTraP2 26.3.1", "known_error": "In our tests on 28 metals, its plasma frequencies missed the measured ones by 13% in the median and were mostly too high, most of all in the magnets Fe and FeSn, at 1.7 and 2.6 times the measured."}, "notes": ["BoltzTraP2 interpolated the bands from 2669 irreducible k-points. The sums over the Fermi surface are at 300 K, without spin–orbit coupling. The plasma frequency is Drude's, unscreened. All electrons are taken to have one mean free path λ, which isn't calculated. Correlations that make electrons heavier are left out."], "structure": {"cell": {"a": 4.08, "c": 15.349}, "sites": [["Pd", "4c", 0, 0.5, 0], ["Pd", "4d", 0, 0.5, 0.25], ["Pd", "4e", 0, 0, 0.1261], ["In", "4e", 0, 0, 0.375]], "relaxed_in": "r²SCAN", "starting_structure": "a calculated one from the Materials Project"}, "values": {"plasma_frequency_eV": 3.25, "rms_fermi_velocity_1e5_m_per_s": 6.36, "resistivity_times_mean_free_path_1e-16_ohm_m2": 31.1, "lowest_plasma_frequency_eV": 3.15, "highest_plasma_frequency_eV": 3.31, "resistivity_times_mean_free_path_along_best_axis_1e-16_ohm_m2": 29.3, "resistivity_times_mean_free_path_along_worst_axis_1e-16_ohm_m2": 35.4}, "ground_state": {"method": "r²SCAN", "program": "dft", "energy_above_hull_meV_per_atom": 0, "magnetic_order": "none"}, "notes_on_the_results": {"notes": ["The plasma frequency is 3.31 eV in the ab plane and 3.15 along c, with a root mean square of 3.25.", "The resistivity times λ is 29.3 × 10⁻¹⁶ Ω m² in the ab plane and 35.4 along c, with a harmonic mean of 31.1."]}, "run_times": {"this_property": ["r²SCAN single point with band energies, 2 runs (8 atoms, 400 k-points): 13 s (bands at 65 k-points) and 19 s (bands at 161 k-points) on 4 vCPUs (AMD EPYC).", "r²SCAN single point with band energies, 9 runs (8 atoms, 400 k-points): from 11 s (bands at 320 k-points) to 38 s (bands at 890 k-points) on 16 vCPUs, summing to 3.5 min.", "BoltzTraP2, band interpolation and Boltzmann transport, 5 runs (8 atoms, 9 bands): from 9 s (65 irreducible k-points) to 69 s (2,669 irreducible k-points) on 4 vCPUs (AMD EPYC), summing to 1.9 min.", "Together these used 66 vCPU-minutes."]}}